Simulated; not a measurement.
{"formula": "BaAl4", "space_group": "I4/mmm", "property": "optical response and colour of a metal", "method": {"name": "r²SCAN", "program": "dft", "known_error": "In our tests on 21 metals, its reflectance near 633 nm missed the measured one by 4 percentage points in the median, but by 19 to 28 in copper, TiN and AuAl₂, and in an earlier test by 38 in VN."}, "notes": ["The spectrum is that of independent particles, without local fields or spin–orbit coupling. The free electrons' damping isn't calculated, but taken as 0.1 eV. The transitions between bands are smeared by 0.1 eV, and their lifetimes, which would smooth peaks and dips, are left out.", "A reflectance is a flat surface's at normal incidence, and the colour is that of its mirror reflection in daylight. They and ε are means over polarisations. The film is free-standing and has that mean ε, and the sunlight is AM1.5G. The sphere is far smaller than the wavelength, and a value for a range is a mean over photon energy.", "The lowest plasmon is taken as the first energy at which ε₁ rises through zero with an ε₂ under 2, or under 5 if that zero is sharp. The strongest peak of energy loss can lie far higher. Over 8 eV ε₁ often grazes zero, so the plasmon can be many eV wide, and another zero could have counted. Its energy hasn't been tested against measurement."], "values": {"unscreened_plasma_energy_of_free_electrons_eV": 3.94, "least_unscreened_plasma_energy_over_polarisations_eV": 2.26, "polarisation_of_plasmon_and_onset": "across c", "lowest_plasmon_eV": 11.87, "interband_onset_eV": null, "reflectance_percent": {"450 nm": 65, "550 nm": 61, "633 nm": 60, "650 nm": 59}, "permittivity_at_633_nm": {"ε1": 5.1, "ε2": 34}, "interband_ε2": {"0.5 eV": 23, "0.75 eV": 26, "1 eV": 23, "1.25 eV": 20, "1.5 eV": 24, "2 eV": 33, "3 eV": 17, "5 eV": 4.2}, "colour_CIELAB": {"L*": 83, "a*": 0, "b*": -3, "C*": 3}, "sunlight_absorbed_by_an_opaque_piece_percent": 40, "daylight_through_a_10_nm_film_percent": 13, "width_of_hyperbolic_range_eV": 0.12, "absorption_of_a_small_sphere_in_water_um2_per_um3": {"400 to 700 nm": 9.9, "700 to 1350 nm": 4.5}, "mean_interband_ε2_from_800_to_2500_nm": 23}, "structure": {"cell": {"a": 4.57, "c": 11.313}, "sites": [["Ba", "2a", 0, 0, 0], ["Al", "4d", 0, 0.5, 0.25], ["Al", "4e", 0, 0, 0.3805]], "relaxed_in": "r²SCAN", "starting_structure": "a calculated one from the Materials Project"}, "ground_state": {"method": "r²SCAN", "program": "dft", "energy_above_hull_meV_per_atom": 0, "magnetic_order": "none"}, "notes_on_the_results": {"notes": ["The free electrons' plasma energy is 3.94 eV (4.6 across c and 2.3 along c). The plasmon is given for light polarised across c, where the crystal conducts best. That polarisation's ε₁ first rises through zero at 1.21 eV, but with an ε₂ of 20 that is too damped to count as a plasmon. The lowest zero that is sharp, or has little loss, is the plasmon at 11.87 eV.", "Up to 8 eV, the mean ε₂ of the transitions between bands has a local peak of 34 at 2.0 eV. For light polarised across c, the ε₂ of the transitions between bands is already over 1 at 0.3 eV, the lowest energy that is looked at, so no onset is given. A clear window, in which it stays under 1 just above the plasmon, is looked for only where the plasmon lies under 5 eV.", "The absorption of a small sphere of it in water has no strong, clear peak between 0.5 and 5 eV, but rises to 102 μm² per μm³ by 5 eV. The sphere's plasmon needs ε₁ near −3.5 and a small ε₂.", "From 0.51 eV to 0.63 eV the crystal is hyperbolic: ε₁ is negative for one polarisation and positive for another, and in both larger in size than ε₂. The loss matters least at 0.56 eV, where ε is −53 + 39i across c and 21 + 20i along c. Its lower end is set by the positive ε₁, where ε is 18 + 18i along c. Its upper end is set by the negative ε₁, where ε is −35 + 36i across c."]}, "run_times": {"this_property": ["r²SCAN single point with independent-particle optics (5 atoms, 512 k-points, 39 empty bands): 2.4 min on 4 vCPUs (Intel Xeon)."]}}